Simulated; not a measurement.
{"formula": "LiZnPO4", "space_group": "Cc", "property": "the electronic and static permittivities, Born charges and optical vibrations at Γ", "method": {"name": "the dielectric response, starting from the crystal as relaxed in r²SCAN+rVV10", "program": "our DFT code", "run_in": "r²SCAN+rVV10", "as_run": ["Our DFT code calculated the response to a field by perturbation theory in r²SCAN, and the vibrations at Γ from displacements in r²SCAN+rVV10, for the relaxed crystal."], "by_quantity": ["birefringence: r²SCAN, of the electrons alone, at long wavelengths; in size", "electronic permittivity: r²SCAN", "refractive index: r²SCAN, of the electrons alone, at long wavelengths"], "in_general": "Perturbation theory gives the electronic permittivity and, except in most magnets, the Born charges. Where it can't take the ground state's functional, another stands in. Harmonic vibrations give the ions' part. Against measurements, r²SCAN's electronic permittivity was typically 5% off (HSE06's 2%), at worst 31% high or 66% low, and the top frequency 3%. Across 120 crystals, r²SCAN's static permittivity was typically 4% off below 20, and 21% above. Our DFT code gives the electrons' response and force constants. A repeat uses VASP. Our own scripts take slopes where runs give only forces or Berry phases, impose symmetry and sum rules, find the modes, and apply Gonze and Lee's formulas."}, "notes": ["Our DFT code calculated the response to a field by perturbation theory in r²SCAN, and the vibrations at Γ from displacements in r²SCAN+rVV10, for the relaxed crystal."], "values": {"electronic_permittivity": "2.59 (in r²SCAN)", "static_permittivity": 5.6, "refractive_index": "1.608 (in r²SCAN)", "birefringence": "0.012 (in r²SCAN)", "lowest_optical_vibration_at_Γ_in_cm⁻¹": 47, "highest_vibration_at_Γ_without_the_longitudinal_shift_in_cm⁻¹": 1132, "highest_vibration_at_Γ_with_the_longitudinal_shift_in_cm⁻¹": 1144}, "structure": {"cell": {"a": 17.171, "b": 9.682, "c": 16.95, "beta": 111.13}, "sites": [["Li", "4a", 0, 0.0362, 0], ["Li", "4a", 0.027, 0.4342, 0.4983], ["Li", "4a", 0.0366, 0.3223, 0.7477], ["Li", "4a", 0.068, 0.2087, 0.2488], ["Li", "4a", 0.2465, 0.2895, 0.9988], ["Li", "4a", 0.2805, 0.1884, 0.4985], ["Li", "4a", 0.2871, 0.0731, 0.7483], ["Li", "4a", 0.3173, 0.458, 0.2491], ["Zn", "4a", 0.1207, 0.2103, 0.6234], ["Zn", "4a", 0.1532, 0.3204, 0.1234], ["Zn", "4a", 0.1623, 0.4334, 0.3725], ["Zn", "4a", 0.1881, 0.0376, 0.8723], ["Zn", "4a", 0.3712, 0.039, 0.1227], ["Zn", "4a", 0.4025, 0.4268, 0.6237], ["Zn", "4a", 0.41, 0.3138, 0.8726], ["Zn", "4a", 0.4411, 0.2104, 0.3726], ["P", "4a", 0.1883, 0.0352, 0.0607], ["P", "4a", 0.2167, 0.4331, 0.5624], ["P", "4a", 0.2211, 0.3157, 0.8096], ["P", "4a", 0.2522, 0.213, 0.3112], ["P", "4a", 0.4362, 0.2864, 0.0604], ["P", "4a", 0.4683, 0.1836, 0.5624], ["P", "4a", 0.4729, 0.0664, 0.8091], ["P", "4a", 0.5003, 0.4648, 0.3112], ["O", "4a", 0.0139, 0.1918, 0.8251], ["O", "4a", 0.0149, 0.2463, 0.6384], ["O", "4a", 0.0443, 0.4115, 0.0786], ["O", "4a", 0.0521, 0.3463, 0.3255], ["O", "4a", 0.0776, 0.026, 0.2982], ["O", "4a", 0.1113, 0.0276, 0.5732], ["O", "4a", 0.1377, 0.3458, 0.5466], ["O", "4a", 0.1462, 0.4138, 0.7917], ["O", "4a", 0.1727, 0.2469, 0.2344], ["O", "4a", 0.1736, 0.1913, 0.0448], ["O", "4a", 0.202, 0.4767, 0.9831], ["O", "4a", 0.2053, 0.0301, 0.4855], ["O", "4a", 0.2063, 0.2172, 0.7343], ["O", "4a", 0.2316, 0.2248, 0.8877], ["O", "4a", 0.234, 0.4692, 0.1386], ["O", "4a", 0.2398, 0.2782, 0.3891], ["O", "4a", 0.2635, 0.0562, 0.3256], ["O", "4a", 0.2663, 0.0065, 0.1403], ["O", "4a", 0.2929, 0.3383, 0.5789], ["O", "4a", 0.3006, 0.4025, 0.8264], ["O", "4a", 0.3296, 0.2716, 0.2975], ["O", "4a", 0.3594, 0.224, 0.0735], ["O", "4a", 0.3891, 0.0959, 0.5454], ["O", "4a", 0.3974, 0.1632, 0.7915], ["O", "4a", 0.4212, 0.5035, 0.7337], ["O", "4a", 0.4237, 0.4432, 0.046], ["O", "4a", 0.4502, 0.2239, 0.9828], ["O", "4a", 0.4572, 0.0327, 0.2339], ["O", "4a", 0.4559, 0.2774, 0.4853], ["O", "4a", 0.4855, 0.0233, 0.3883], ["O", "4a", 0.4856, 0.4714, 0.8882], ["O", "4a", 0.4839, 0.2788, 0.6396]], "relaxed_in": "r²SCAN+rVV10", "starting_structure": "a measured one from the Crystallography Open Database"}, "notes_on_the_results": {"notes": ["Electronic permittivity ε∞, with the ions held: 2.59 along b, and from 2.57 to 2.60 in the plane of a and c, with a mean of 2.59. Well below the gap and above the vibrations, the mean gives a refractive index of 1.608, and the birefringence is 0.012.", "Born charges in e, as means over directions, with their range over an element's sites: Li +1.06 to +1.07, Zn +2.10 to +2.12, P +3.31 to +3.33, O −1.65 to −1.59.", "Static permittivity, with the ions free and the cell held: 5.70 along b, and from 5.36 to 5.88 in the plane of a and c, with a mean of 5.65. Of the 3.06 that the ions add to the mean, 0.16 comes from the vibration at 207 cm⁻¹ (kinetic energy 50% O and 38% Zn). The lowest vibration that adds 0.1 or more is at 163 cm⁻¹ (67% O and 22% Zn), and adds 0.13. The polar vibrations' mean frequency, weighted by what each adds and taken over inverse squares, is 199 cm⁻¹.", "Optical vibrations at Γ, without the longitudinal shift, run from 47 to 1132 cm⁻¹, and number 333. The lowest one's kinetic energy is 44% Zn, 35% O and 18% P, and the highest one's 57% O and 43% P. With the field that a long polar wave brings, the highest frequency in any direction is 1144 cm⁻¹."]}, "run_times": {"this_calculation": ["Our DFT code, r²SCAN+rVV10 finite-difference Γ-point phonons with their ground state (112 atoms, 15 k-points): 7.4 h on 16 vCPUs (Intel Xeon).", "Our DFT code, r²SCAN DFPT permittivity and Born charges with their ground state (112 atoms, 15 k-points, further k-points of its own for the field's response): 1.9 min on 16 vCPUs (AMD EPYC).", "Together these used 119 vCPU-hours."]}}